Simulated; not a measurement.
{"formula": "MgZr2Ir2", "space_group": "Immm", "property": "plasma frequency and Fermi velocity", "method": {"name": "r²SCAN", "program": "The DFT code and BoltzTraP2 26.3.1", "known_error": "In our tests on 28 metals, its plasma frequencies missed the measured ones by 13% in the median and were mostly too high, most of all in the magnets Fe and FeSn, at 1.7 and 2.6 times the measured."}, "notes": ["BoltzTraP2 interpolated the bands from 911 irreducible k-points. The sums over the Fermi surface are at 300 K, without spin–orbit coupling. The plasma frequency is Drude's, unscreened. All electrons are taken to have one mean free path λ, which isn't calculated. Correlations that make electrons heavier are left out."], "structure": {"cell": {"a": 4.343, "b": 5.677, "c": 7.526}, "sites": [["Mg", "2a", 0, 0, 0], ["Zr", "4j", 0.5, 0, 0.3001], ["Ir", "4h", 0, 0.2338, 0.5]], "relaxed_in": "r²SCAN", "starting_structure": "a calculated one from the Alexandria database"}, "values": {"plasma_frequency_eV": 4.06, "rms_fermi_velocity_1e5_m_per_s": 4.06, "resistivity_times_mean_free_path_1e-16_ohm_m2": 13.4, "lowest_plasma_frequency_eV": 3.35, "highest_plasma_frequency_eV": 4.72, "resistivity_times_mean_free_path_along_best_axis_1e-16_ohm_m2": 10.1, "resistivity_times_mean_free_path_along_worst_axis_1e-16_ohm_m2": 18.6}, "ground_state": {"method": "r²SCAN", "program": "dft", "energy_above_hull_meV_per_atom": 50, "magnetic_order": "none"}, "notes_on_the_results": {"notes": ["The plasma frequency is 4.72 eV along a, 4.01 along c and 3.35 along b, with a root mean square of 4.06. On their own k-mesh, these sums have 0.71 states per eV and atom at the Fermi level.", "The resistivity times λ is 10.1 × 10⁻¹⁶ Ω m² along a, 14.1 along c and 18.6 along b, with a harmonic mean of 13.4."]}, "run_times": {"this_property": ["r²SCAN single point with band energies, 4 runs (5 atoms, 576 k-points): from 13 s (bands at 136 k-points) to 37 s (bands at 320 k-points) on 4 vCPUs (Intel Xeon), summing to 90 s.", "r²SCAN single point with band energies (5 atoms, 576 k-points, bands at 911 k-points): 9 s on 16 vCPUs (Intel Xeon).", "BoltzTraP2, band interpolation and Boltzmann transport, 3 runs (5 atoms, 4 bands): from 4 s (136 irreducible k-points) to 5 s (911 irreducible k-points) on 4 vCPUs (AMD EPYC), summing to 13 s.", "Together these used 9.3 vCPU-minutes."]}}